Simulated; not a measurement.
{"material": "amorphous Si₃₈Se₄₁Te₂₁", "family": "infrared chalcogenide glasses", "design": {"base": "Se", "second": "Si", "second_percent": 38, "third": "Te", "third_percent": 21, "fourth": null, "fourth_percent": 0}, "nominal_atomic_percent": {"Se": 41.0, "Si": 38.0, "Te": 21.0}, "method": "One cell of this glass, which learned potentials quenched from the melt and DFT then relaxed. One cell's values scatter about the glass's. The melts were cooled under a load, which was chosen to bring six trial glasses near their measured densities. So fast a quench leaves more disorder than a real glass has, and the composition may really crystallise or unmix. VASP then calculated the cells in r²SCAN+rVV10 at one k-point, without spin. A cell counts as relaxed if no force is over 0.15 eV/Å. A learned potential proposes how the ions follow a strain or a field, and directions in which it slides are pinned. That can leave one cell's modulus a fifth too high. The moduli are Voigt's averages, an upper bound. Neighbours are counted within 0.4 Å of the sum of their covalent radii but not across four-membered rings, and their means are over the atoms. The mean bond length averages each kind of bond's median. The formation energy is from the elements' crystals and molecules, whose runs had their own cutoff and k-meshes, with no correction. The electrons' responses are plain r²SCAN's. The spectrum is of independent electrons on a finer mesh, with the empty bands raised by HSE06's shift. Tauc's line is fitted where α is 100,000 to 400,000 per cm. The index is at 1550 nm, from that spectrum alone. The index leaves out the defects' absorption, below the Tauc gap or under 0.25 eV in r²SCAN. A nearly gapless cell's index can be a fifth from the others'.", "check_against_measurements": {"summary": "Against measurements on chalcogenide films and glasses, this method's mean error, and its root-mean-square error in a change, were: density 3% low and 4% (32 cases, and 1 with no value); Young's modulus 14% low and 20% (32 cases); index 7% high and 11% (18 cases); dielectric constant κ 4% high and 24% (8 cases, and 2 with no value); Tauc gap 22% low and 29% (27 cases). Over amorphous materials of all sorts, they were 1% high and 2% for 50 bond lengths, and 1% high and 13% for 53 coordination numbers. Between like materials the Tauc gap did no better than predicting no change. There were too few cases to judge dielectric constant κ. No formation energy or thermal conductivity was compared.", "properties": {"density": {"bar": "met", "least_change_taken_as_resolved": "10%"}, "Young's modulus": {"bar": "missed, with an error in a change of 20%, against a bar of 13% and 44% for predicting no change", "least_change_taken_as_resolved": "22%"}, "refractive index": {"bar": "missed, with an error in a change of 11%, against a bar of 3.5% and 22% for predicting no change", "least_change_taken_as_resolved": "13%"}, "mean bond length": {"bar": "missed, with an error in a change of 2.7% among films, against a bar of 2% and 22% for predicting no change", "least_change_taken_as_resolved": "4%"}, "mean coordination number": {"bar": "missed, with an error in a change of 13% (15% among films), against a bar of 10% and 69% for predicting no change", "least_change_taken_as_resolved": "17%"}}, "failed": {"Tauc gap, between like materials": "an error in a change of 29%, against a bar of 9% and 24% for predicting no change"}}, "atoms_in_the_cell": {"Se": 41, "Si": 38, "Te": 21}, "density_g_per_cm3": 3.608, "youngs_modulus_gpa": 18.44, "mean_coordination": 2.76, "mean_bond_length_angstrom": 2.372, "formation_energy_ev_per_atom": -0.241, "static_dielectric_constant": 6.881, "refractive_index": 2.365, "tauc_gap_ev": 2.07, "bulk_modulus_gpa": 12.439, "shear_modulus_gpa": 7.359, "electronic_dielectric_constant": 5.539, "hse06_gap_between_levels_at_gamma_ev": 1.749, "failures": [], "structure_from_the_learned_potential": {"cubic_cell_side_angstrom": 14.806, "positions_angstrom": {"Se": [[14.643, 0.751, 14.661], [10.766, 11.61, 0.615], [2.585, 5.074, 3.824], [8.125, 13.469, 2.864], [0.741, 8.762, 3.806], [10.947, 1.59, 6.524], [7.161, 14.245, 10.229], [13.733, 13.794, 7.423], [7.598, 8.166, 7.27], [3.211, 5.649, 0.441], [10.843, 9.954, 8.472], [13.898, 10.235, 6.535], [1.327, 11.483, 9.567], [10.819, 13.116, 9.456], [9.561, 11.333, 12.159], [6.914, 5.423, 13.825], [2.913, 2.055, 12.882], [12.906, 6.875, 0.893], [7.506, 11.496, 7.791], [6.198, 5.524, 3.001], [5.439, 8.57, 13.558], [13.17, 14.798, 4.112], [13.025, 6.619, 5.783], [6.92, 11.125, 0.078], [13.175, 10.597, 12.581], [10.738, 1.145, 1.161], [1.383, 12.494, 4.457], [2.163, 9.177, 12.532], [9.686, 4.868, 0.703], [11.707, 4.058, 3.372], [11.972, 9.398, 3.391], [3.893, 5.61, 7.11], [8.092, 2.378, 3.046], [14.747, 3.705, 1.515], [9.238, 8.304, 14.283], [7.179, 0.293, 6.465], [7.395, 0.21, 14.602], [7.628, 7.588, 10.853], [11.882, 14.17, 12.85], [0.131, 0.172, 10.859], [2.323, 2.674, 9.517]], "Si": [[7.234, 6.546, 8.849], [0.113, 11.993, 13.107], [9.288, 14.795, 9.589], [8.966, 1.158, 7.616], [6.788, 13.194, 1.033], [9.061, 10.615, 14.274], [14.182, 14.211, 12.877], [6.604, 13.586, 8.107], [14.298, 3.831, 11.747], [8.459, 2.948, 9.11], [8.594, 0.58, 1.725], [9.892, 8.075, 7.598], [9.785, 11.872, 7.799], [2.976, 8.327, 10.573], [11.458, 11.956, 13.248], [10.446, 7.691, 3.52], [5.22, 5.312, 8.922], [0.827, 3.928, 8.271], [6.611, 7.649, 2.262], [4.056, 6.213, 2.514], [2.141, 0.766, 14.638], [1.14, 2.14, 11.431], [11.994, 14.385, 6.041], [11.195, 5.91, 2.073], [9.012, 5.094, 8.427], [1.941, 11.358, 11.78], [6.049, 6.816, 12.268], [1.041, 10.417, 5.376], [0.082, 14.097, 5.469], [10.714, 6.927, 5.705], [7.117, 7.54, 14.758], [10.054, 3.099, 2.121], [1.6, 6.025, 7.443], [13.845, 5.038, 14.675], [3.339, 11.165, 8.479], [2.167, 4.11, 1.765], [2.922, 13.295, 14.689], [13.539, 8.672, 4.898]], "Te": [[0.958, 7.632, 9.316], [10.426, 12.525, 5.482], [12.317, 3.555, 13.298], [4.093, 13.554, 8.101], [0.484, 5.906, 12.806], [4.35, 8.713, 2.609], [3.945, 5.93, 11.126], [0.192, 3.012, 5.972], [4.937, 9.722, 9.792], [9.878, 1.986, 10.994], [3.182, 9.702, 6.454], [13.388, 3.928, 9.41], [9.375, 4.803, 5.952], [8.32, 9.065, 3.42], [5.939, 2.966, 9.602], [4.437, 13.068, 1.917], [10.816, 6.545, 9.389], [3.924, 12.774, 12.413], [1.941, 0.937, 5.755], [3.17, 1.795, 1.889], [1.075, 11.723, 0.607]]}}, "structure_relaxed_by_dft": {"cubic_cell_side_angstrom": 14.759, "positions_angstrom": {"Se": [[14.574, 0.749, 14.584], [10.715, 11.552, 0.62], [2.427, 5.193, 3.762], [8.126, 13.452, 2.838], [0.737, 8.758, 3.761], [10.947, 1.566, 6.459], [7.201, 14.145, 10.211], [13.745, 13.759, 7.411], [7.509, 8.119, 7.333], [3.106, 5.74, 0.379], [10.827, 9.862, 8.481], [13.9, 10.205, 6.528], [1.371, 11.446, 9.551], [10.86, 13.03, 9.435], [9.523, 11.213, 12.116], [6.77, 5.368, 13.958], [2.883, 2.098, 12.805], [12.852, 6.968, 0.891], [7.534, 11.393, 7.808], [6.038, 5.613, 3.078], [5.401, 8.523, 13.518], [13.194, 14.648, 4.075], [12.985, 6.601, 5.761], [6.862, 11.096, 0.09], [13.149, 10.527, 12.571], [10.742, 1.168, 1.169], [1.583, 12.453, 4.612], [2.135, 9.116, 12.524], [9.666, 4.925, 0.696], [11.696, 4.095, 3.344], [11.915, 9.44, 3.436], [3.902, 5.542, 7.101], [8.048, 2.435, 2.964], [14.646, 3.723, 1.347], [9.185, 8.243, 14.309], [7.199, 0.261, 6.456], [7.411, 0.205, 14.508], [7.738, 7.227, 10.95], [11.825, 14.104, 12.831], [0.146, 0.167, 10.807], [2.29, 2.692, 9.442]], "Si": [[7.189, 6.455, 8.875], [0.112, 11.945, 13.067], [9.321, 14.709, 9.563], [8.997, 1.114, 7.595], [6.79, 13.174, 1.016], [9.008, 10.546, 14.246], [14.13, 14.153, 12.806], [6.65, 13.49, 8.088], [14.185, 3.854, 11.638], [8.484, 2.905, 9.079], [8.588, 0.613, 1.691], [9.813, 8.032, 7.567], [9.804, 11.785, 7.805], [2.923, 8.207, 10.57], [11.41, 11.886, 13.206], [10.401, 7.719, 3.525], [5.181, 5.232, 8.937], [0.826, 3.98, 8.175], [6.54, 7.706, 2.324], [3.924, 6.308, 2.464], [2.117, 0.828, 14.562], [1.098, 2.186, 11.35], [12.013, 14.312, 6.016], [11.164, 5.968, 2.071], [8.961, 5.048, 8.344], [1.96, 11.302, 11.768], [5.998, 6.706, 12.304], [1.098, 10.347, 5.382], [0.165, 14.052, 5.472], [10.674, 6.918, 5.683], [7.045, 7.518, 0.028], [10.047, 3.142, 2.092], [1.576, 6.039, 7.268], [13.73, 5.144, 14.558], [3.387, 11.059, 8.481], [2.065, 4.208, 1.708], [2.918, 13.326, 14.662], [13.508, 8.657, 4.882]], "Te": [[0.933, 7.584, 9.273], [10.401, 12.475, 5.485], [12.199, 3.632, 13.208], [4.141, 13.443, 8.081], [0.314, 6.028, 12.616], [4.287, 8.808, 2.535], [3.894, 5.827, 11.131], [0.227, 3.019, 5.858], [4.933, 9.599, 9.828], [9.928, 1.953, 10.955], [3.199, 9.544, 6.491], [13.32, 3.801, 9.293], [9.353, 4.776, 5.866], [8.273, 9.092, 3.494], [5.983, 2.893, 9.622], [4.448, 13.123, 1.936], [10.802, 6.451, 9.274], [3.934, 12.729, 12.41], [1.998, 0.964, 5.742], [3.087, 1.899, 1.875], [1.091, 11.714, 0.621]]}}, "run_times": ["melt and quench on a learned NEP in LAMMPS, and an anneal on PET-MAD-S 1.6, 6 runs (100 atoms): 1,104 to 1,210 s each on 4 vCPUs (AMD EPYC).", "r²SCAN+rVV10 relaxation in VASP, 6 runs (100 atoms): 585 to 929 s each on 16 vCPUs (AMD EPYC).", "r²SCAN response to a field in VASP, 4 runs (100 atoms): 1,838 to 2,712 s each on 16 vCPUs (AMD EPYC).", "r²SCAN+rVV10 force constants in VASP, 4 runs (100 atoms): 522 to 1,247 s each on 16 vCPUs (AMD EPYC, Intel Xeon).", "r²SCAN+rVV10 elastic constants in VASP, 6 runs (100 atoms): 1,050 to 1,502 s each on 16 vCPUs (AMD EPYC).", "HSE06 levels in VASP, 4 runs (100 atoms): 178 to 212 s each on 16 vCPUs (AMD EPYC).", "r²SCAN optical spectrum in VASP, 4 runs (100 atoms): 580 to 805 s each on 16 vCPUs (AMD EPYC)."]}